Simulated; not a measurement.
{"formula": "CaPd2PtB", "space_group": "P4mm", "property": "orbital make-up of the electronic states", "method": {"name": "r²SCAN, with Löwdin's projections of the states", "program": "our DFT code", "known_error": "In our tests on 61 crystals, our DFT code and VASP agreed within 0.05 eV on a centre and 1 point on a share nine times in ten, but another choice of orbitals often changes a share by 10 to 60% of itself, and typically moves a centre by 0.1 eV, or by 0.3 for an early metal's d and 0.7 for a metal's p."}, "notes": ["Our DFT code projects the states on free atoms' orbitals, made orthogonal by Löwdin's method, and our own script averages over energy, so counts and shares are approximate.", "A shell's centre is the mean energy of the middle 80% of its filled states, over all its element's atoms, and its marks are the means around their 10% and 90% points. Its count includes its share of the bonds, so a formally empty shell has one too.", "Energies are from the Fermi level, and states are counted down to −12 eV, or −17 for B 2p. A shell may have gaps between its marks, so its centre is a mean and needn't be a level. Weight in a distant band can pull a mark far out, and the centre too.", "Densities of states are of both spins, and are converged to about 5%, except beside narrow peaks and in dips. Those at the Fermi level are averaged over about 0.1 eV, so beside a steep edge they take in its tail.", "The rest of the states lies in shells that aren't named, such as most elements' outer s, or in no orbital, as between the atoms. Most metals' empty p shells aren't projected on, so their neighbours' counts and shares take in part of that weight.", "The empty d shell of Ca is projected on for the shares, and not for the counts.", "The d shell of Ca is wide enough to take in part of the neighbours' states, so its weight at the Fermi level can be too high.", "These states are calculated without spin–orbit coupling, which would split Pt 5d."], "structure": {"cell": {"a": 4.038, "c": 4.801}, "sites": [["Ca", "1a", 0, 0, 0], ["Pd", "2c", 0.5, 0, 0.4893], ["Pt", "1b", 0.5, 0.5, 0.8955], ["B", "1b", 0.5, 0.5, 0.3133]], "relaxed_in": "r²SCAN", "starting_structure": "a calculated one, made by putting other elements into a structure from the Materials Project or the Crystallography Open Database and relaxing it with the learned potential PET-OMat"}, "values": {"filled_shells": {"Pd 4d": {"electrons_per_atom": 9.3, "centre_eV": -3.18, "lower_mark_eV": -5.2, "upper_mark_eV": -1.6}, "Pt 5d": {"electrons_per_atom": 9.1, "centre_eV": -3.33, "lower_mark_eV": -5.2, "upper_mark_eV": -1.6}, "B 2p": {"electrons_per_atom": 2.5, "centre_eV": -4.08, "lower_mark_eV": -6.1, "upper_mark_eV": -0.7}}, "states_at_the_fermi_level_per_eV_per_atom": 0.27, "mean_states_per_eV_per_atom_in_ranges_from_the_fermi_level": {"−1.5 to 0 eV": 0.51, "−0.3 to 0 eV": 0.29, "0 to 0.3 eV": 0.28, "0 to 1.5 eV": 0.28}, "shares_at_the_fermi_level_percent": {"B 2p": 24, "Pd 4d": 22, "Pt 5d": 15, "Ca 3d": 10, "the rest": 29}, "states_at_the_fermi_level_per_eV_per_atom_of_its_element": {"Ca 3d": 0.13, "Pd 4d": 0.15, "Pt 5d": 0.2, "B 2p": 0.32}}, "ground_state": {"method": "r²SCAN", "program": "our DFT code", "energy_above_hull_meV_per_atom": 37, "magnetic_order": "none"}, "notes_on_the_results": {"notes": ["Within 1.5 eV of the Fermi level the density of states, per eV and atom and averaged over about 0.1 eV, is highest (1.15) at −1.40 eV. Within 1.5 eV of the Fermi level it is lowest (0.18) at +0.60 eV."]}, "run_times": {"this_property": ["Our DFT code, r²SCAN single point with density of states, 2 runs (5 atoms, 648 k-points, 3,584-point k-mesh for the density of states): 40 to 46 s each on 4 vCPUs (AMD EPYC).", "Of these, the runs added for the analysis of the shells (methods run: r²SCAN) used 2.7 vCPU-minutes.", "Of these, the runs added for the analysis of the Fermi level (methods run: r²SCAN) used 3.1 vCPU-minutes.", "A calculation may also rest on runs that weren't added for it."]}}